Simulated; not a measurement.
{"formula": "Bi2O2(SeO3)", "space_group": "Aem2", "property": "the electronic and static permittivities, Born charges and optical vibrations at Γ", "method": {"name": "the dielectric response, starting from the crystal as relaxed in r²SCAN+D3", "program": "our DFT code", "run_in": "r²SCAN+D3", "as_run": ["Our DFT code calculated the response to a field and the vibrations at Γ by perturbation theory in r²SCAN+D3, for the relaxed crystal."], "by_quantity": ["birefringence: r²SCAN+D3, of the electrons alone, at long wavelengths; in size", "refractive index: r²SCAN+D3, of the electrons alone, at long wavelengths"], "in_general": "Perturbation theory gives the electronic permittivity and, except in most magnets, the Born charges. Where it can't take the ground state's functional, another stands in. Harmonic vibrations give the ions' part. Against measurements, r²SCAN's electronic permittivity was typically 5% off (HSE06's 2%), at worst 31% high or 66% low, and the top frequency 3%. Across 120 crystals, r²SCAN's static permittivity was typically 4% off below 20, and 21% above. Our DFT code gives the electrons' response and force constants. A repeat uses VASP. Our own scripts take slopes where runs give only forces or Berry phases, impose symmetry and sum rules, find the modes, and apply Gonze and Lee's formulas."}, "notes": ["Our DFT code calculated the response to a field and the vibrations at Γ by perturbation theory in r²SCAN+D3, for the relaxed crystal."], "caution": "Some of these results are doubtful; see the notes after them.", "structure": {"cell": {"a": 11.358, "b": 16.27, "c": 5.48}, "sites": [["Bi", "4c", 0.1195, 0.25, 0], ["Bi", "4c", 0.3781, 0.25, 0.4676], ["Bi", "8d", 0.1108, 0.0851, 0.4634], ["Se", "8d", 0.3597, 0.0857, 0.9533], ["O", "4a", 0, 0, 0.2494], ["O", "4c", 0.2044, 0.25, 0.3615], ["O", "8d", 0.0115, 0.1622, 0.1932], ["O", "8d", 0.2312, 0.0546, 0.0811], ["O", "8d", 0.302, 0.1563, 0.752], ["O", "8d", 0.4216, 0.1461, 0.1716]], "relaxed_in": "r²SCAN+D3", "starting_structure": "a measured one from the Crystallography Open Database"}, "values": {"electronic_permittivity": 4.75, "static_permittivity": null, "refractive_index": 2.179, "birefringence": 0.124, "lowest_optical_vibration_at_Γ_in_cm⁻¹": 17, "highest_vibration_at_Γ_without_the_longitudinal_shift_in_cm⁻¹": 819, "highest_vibration_at_Γ_with_the_longitudinal_shift_in_cm⁻¹": 821}, "notes_on_the_results": {"notes": ["Electronic permittivity ε∞, with the ions held: 4.49 along a, 4.73 along b and 5.03 along c, with a mean of 4.75. Well below the gap and above the vibrations, the mean gives a refractive index of 2.179, and the birefringence is 0.124. Light that passes straight through the layers has indices of 2.175 and 2.242, which differ by 0.067.", "Born charges in e, as means over directions, with their range over an element's sites: Bi +4.02 to +4.60, Se +2.98, O −2.70 to −2.14.", "The static permittivity is too unsure to count as a result. A polar vibration, at 17 cm⁻¹, is too near zero to tell whether the crystal would distort, since for such a vibration a real frequency under 20 cm⁻¹ can't be told from an imaginary one. As calculated, the static permittivity would be 13.7 along a, 158 along b and 30.8 along c, with a mean of 67.4. The polar vibrations' mean frequency, weighted by what each adds and taken over inverse squares, is only roughly 19 cm⁻¹.", "Optical vibrations at Γ, without the longitudinal shift, run from 17 to 819 cm⁻¹, and number 93. The lowest one's kinetic energy is 64% Bi and 27% O, and the highest one's 90% O and 10% Se. With the field that a long polar wave brings, the highest frequency in any direction is 821 cm⁻¹."], "on_the_method": {"caveats": ["The static permittivity is too unsure to count as a result. A polar vibration, at 17 cm⁻¹, is too near zero to tell whether the crystal would distort, since for such a vibration a real frequency under 20 cm⁻¹ can't be told from an imaginary one."]}}, "run_times": {"this_calculation": ["Our DFT code, r²SCAN+D3 DFPT Γ-point phonons, permittivity and Born charges with their ground state (32 atoms, 24 k-points, further k-points of its own for the field's response): 7.2 min on 16 vCPUs (Intel Xeon).", "Our DFT code, r²SCAN+D3 DFPT Γ-point phonons with their ground state (32 atoms, 80 k-points): 4.6 min on 16 vCPUs (AMD EPYC).", "Together these used 3.2 vCPU-hours."]}}